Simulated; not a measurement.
{"formula": "Hf3ZnC2", "space_group": "P6_3/mmc", "property": "orbital make-up of the electronic states", "method": {"name": "r²SCAN, with Löwdin's projections of the states", "program": "our DFT code", "known_error": "In our tests on 61 crystals, our DFT code and VASP agreed within 0.05 eV on a centre and 1 point on a share nine times in ten, but another choice of orbitals often changes a share by 10 to 60% of itself, and typically moves a centre by 0.1 eV, or by 0.3 for an early metal's d and 0.7 for a metal's p."}, "notes": ["Our DFT code projects the states on free atoms' orbitals, made orthogonal by Löwdin's method, and our own script averages over energy, so counts and shares are approximate.", "A shell's centre is the mean energy of the middle 80% of its filled states, over all its element's atoms, and its marks are the means around their 10% and 90% points. Its count includes its share of the bonds, so a formally empty shell has one too.", "In our tests against measurement (in arXiv:1505.05245 and arXiv:2007.11150), r²SCAN put the d states of Zn and Cd 1.6 to 3.2 eV too high.", "Energies are from the Fermi level, and states are counted down to −17 eV. A shell may have gaps between its marks, so its centre is a mean and needn't be a level. Weight in a distant band can pull a mark far out, and the centre too.", "Densities of states are of both spins, and are converged to about 5%, except beside narrow peaks and in dips. Those at the Fermi level are averaged over about 0.1 eV, so beside a steep edge they take in its tail.", "The rest of the states lies in shells that aren't named, such as most elements' outer s, or in no orbital, as between the atoms. Most metals' empty p shells aren't projected on, so their neighbours' counts and shares take in part of that weight.", "These states are calculated without spin–orbit coupling, which would split Hf 5d."], "values": {"filled_shells": {"Hf 5d": {"electrons_per_atom": 2.9, "centre_eV": null, "lower_mark_eV": null, "upper_mark_eV": -0.5}, "Zn 3d": {"electrons_per_atom": 9.9, "centre_eV": -6.84, "lower_mark_eV": -7.0, "upper_mark_eV": -6.7}, "C 2p": {"electrons_per_atom": 3.4, "centre_eV": -3.28, "lower_mark_eV": -5.1, "upper_mark_eV": -1.9}}, "states_at_the_fermi_level_per_eV_per_atom": 0.27, "mean_states_per_eV_per_atom_in_ranges_from_the_fermi_level": {"−1.5 to 0 eV": 0.43, "−0.3 to 0 eV": 0.38, "0 to 0.3 eV": 0.28, "0 to 1.5 eV": 0.29}, "shares_at_the_fermi_level_percent": {"Hf 5d": 73, "C 2p": 9, "Zn 3d": 1, "the rest": 17}, "states_at_the_fermi_level_per_eV_per_atom_of_its_element": {"Hf 5d": 0.39, "Zn 3d": 0.012, "C 2p": 0.07}}, "structure": {"cell": {"a": 3.279, "c": 19.434}, "sites": [["Hf", "2a", 0, 0, 0], ["Hf", "4f", "1/3", "2/3", 0.1326], ["Zn", "2b", 0, 0, 0.25], ["C", "4f", "1/3", "2/3", 0.5715]], "relaxed_in": "r²SCAN", "starting_structure": "a calculated one, made by putting other elements into a structure from the Materials Project or the Crystallography Open Database and relaxing it with the learned potential PET-OMat"}, "ground_state": {"method": "r²SCAN", "program": "our DFT code", "energy_above_hull_meV_per_atom": 52, "magnetic_order": "none"}, "notes_on_the_results": {"notes": ["Part of Hf 5d lies far down, among the s bands, which pull its lower mark down to −8.6 eV, and can pull its centre too, which comes out at −2.96 eV, so neither is given as a value.", "Within 1.5 eV of the Fermi level the density of states, per eV and atom and averaged over about 0.1 eV, is highest (0.73) at −0.55 eV. It stays above half of that from −1.03 to −0.12 eV. Within 1.5 eV of the Fermi level it is lowest (0.11) at the lower end of that range."]}, "run_times": {"this_property": ["Our DFT code, r²SCAN single point with density of states (12 atoms, 432 k-points, 2,116-point k-mesh for the density of states): 26 s on 16 vCPUs (AMD EPYC)."]}}